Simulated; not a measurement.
{"material": "amorphous Hf₅₆Si₃₈Al₆ oxynitride with 43% N", "family": "amorphous high-κ oxides", "design": {"base": "Hf", "second": "Si", "second_percent": 38, "third": "Al", "third_percent": 6, "fourth": null, "fourth_percent": 0, "nitrogen": 43}, "nominal_atomic_percent": {"Al": 2.29, "Hf": 21.36, "N": 26.6, "O": 35.26, "Si": 14.5}, "method": "One cell of this glass, which learned potentials quenched from the melt and DFT then relaxed. One cell's values scatter about the glass's. Springs kept the hot anions from pairing. So fast a quench leaves more disorder than a real glass has, and the composition may really crystallise or unmix. VASP then calculated the cells in r²SCAN+rVV10 at one k-point, without spin. A cell counts as relaxed if no force is over 0.15 eV/Å. A learned potential proposes how the ions follow a strain or a field, and directions in which it slides are pinned. That can leave one cell's modulus a fifth too high. The moduli are Voigt's averages, an upper bound. Neighbours are counted within 1.32 times the cation's usual distance to its three nearest anions, and their means are over the cations. The mean bond length averages each kind of bond's median. The formation energy is from the elements' crystals and molecules, whose runs had their own cutoff and k-meshes, with no correction. The electrons' responses are plain r²SCAN's. The spectrum is of independent electrons on a finer mesh, with the empty bands raised by HSE06's shift. Tauc's line is fitted where α is 30,000 to 200,000 per cm, and no gap is given where it ends well below the cells' lowest transitions. The index is at 633 nm, from ε∞ in a finite field, with that spectrum's dispersion.", "check_against_measurements": {"summary": "Against measurements on dense films and bulk glasses of oxides and oxynitrides, this method's mean error, and its root-mean-square error in a change, were: density 1% low and 5% (45 cases); Young's modulus 18% low and 21% (29 cases); index 1% high and 3% (34 cases); dielectric constant κ 3% low and 37% (76 cases); Tauc gap 13% low and 23% (31 cases, and 1 with no value). Over amorphous materials of all sorts, they were 1% high and 2% for 50 bond lengths, and 1% high and 13% for 53 coordination numbers. No formation energy or thermal conductivity was compared.", "properties": {"density": {"bar": "met", "least_change_taken_as_resolved": "12%"}, "Young's modulus": {"bar": "missed, with an error in a change of 21% (23% among films), against a bar of 11% and 64% for predicting no change", "least_change_taken_as_resolved": "26%"}, "refractive index": {"bar": "missed, with an error in a change of 4.1% among films, against a bar of 3.5% and 19% for predicting no change", "least_change_taken_as_resolved": "7%"}, "dielectric constant κ": {"bar": "missed, with an error in a change of 37% (45% among films), against a bar of 15% and 90% for predicting no change", "least_change_taken_as_resolved": "57%"}, "Tauc gap": {"bar": "missed, with an error in a change of 23%, against a bar of 9% and 39% for predicting no change", "least_change_taken_as_resolved": "26%"}, "mean bond length": {"bar": "missed, with an error in a change of 2.7% among films, against a bar of 2% and 22% for predicting no change", "least_change_taken_as_resolved": "4%"}, "mean coordination number": {"bar": "missed, with an error in a change of 13% (15% among films), against a bar of 10% and 69% for predicting no change", "least_change_taken_as_resolved": "17%"}}}, "atoms_in_the_cell": {"Al": 2, "Hf": 21, "N": 26, "O": 34, "Si": 14}, "density_g_per_cm3": 7.084, "youngs_modulus_gpa": 156.941, "mean_coordination": 5.135, "mean_bond_length_angstrom": 1.988, "formation_energy_ev_per_atom": -2.479, "bulk_modulus_gpa": 118.667, "shear_modulus_gpa": 61.325, "failures": [], "structure_from_the_learned_potential": {"cubic_cell_side_angstrom": 10.666, "positions_angstrom": {"Al": [[0.374, 10.003, 8.789], [7.652, 1.965, 2.321]], "Hf": [[9.787, 8.593, 0.202], [0.862, 9.694, 5.644], [2.924, 8.314, 10.583], [4.531, 0.887, 2.133], [4.348, 3.731, 6.979], [9.793, 4.555, 3.214], [8.345, 8.061, 3.881], [6.835, 3.53, 4.862], [4.628, 8.247, 2.585], [7.567, 9.786, 8.614], [0.718, 7.673, 2.947], [1.715, 2.1, 4.722], [0.439, 5.316, 10.329], [2.019, 0.495, 0.115], [0.88, 5.04, 6.044], [4.203, 9.513, 7.815], [1.577, 2.571, 7.894], [6.206, 0.21, 5.078], [6.748, 2.195, 10.329], [5.958, 6.861, 7.166], [6.982, 5.763, 1.796]], "N": [[1.023, 9.271, 10.399], [10.591, 4.015, 1.367], [6.302, 1.26, 1.314], [3.047, 10.014, 1.715], [2.778, 4.702, 0.255], [5.126, 4.554, 4.98], [2.437, 3.444, 6.155], [2.301, 6.564, 6.16], [0.314, 1.09, 1.156], [5.857, 8.334, 8.635], [3.309, 1.137, 3.792], [7.087, 6.337, 10.488], [0.808, 0.232, 3.721], [8.619, 4.464, 5.149], [6.157, 2.667, 6.599], [7.577, 5.643, 7.692], [2.352, 8.757, 4.077], [6.337, 0.805, 8.918], [0.138, 8.962, 7.367], [4.916, 8.021, 0.6], [9.815, 9.181, 2.207], [9.207, 4.643, 9.659], [1.43, 5.18, 8.304], [9.561, 7.146, 9.238], [4.409, 5.614, 7.724], [3.399, 2.897, 8.72]], "O": [[2.652, 9.199, 6.491], [3.422, 2.011, 0.66], [0.444, 5.979, 3.916], [7.582, 9.64, 4.547], [4.862, 5.493, 2.235], [5.355, 3.619, 10.47], [9.036, 1.168, 3.012], [7.667, 0.415, 6.727], [2.716, 7.033, 1.791], [2.868, 4.733, 3.178], [7.59, 3.867, 2.619], [1.415, 0.739, 8.834], [6.558, 7.51, 2.761], [2.922, 7.558, 8.756], [3.542, 10.019, 9.665], [8.215, 8.386, 7.301], [7.533, 8.928, 10.532], [1.148, 1.022, 6.302], [8.591, 2.31, 0.624], [4.704, 8.109, 6.148], [7.459, 6.862, 5.376], [4.895, 0.114, 6.545], [4.066, 6.927, 4.158], [8.751, 6.299, 2.635], [0.268, 6.913, 0.964], [0.388, 3.512, 4.413], [10.274, 8.353, 4.61], [0.029, 2.702, 9.644], [6.568, 1.784, 3.869], [9.389, 10.184, 9.424], [5.25, 9.966, 3.375], [10.378, 3.464, 7.253], [8.185, 2.486, 8.446], [9.88, 6.426, 6.582]], "Si": [[9.517, 3.394, 8.622], [10.246, 0.219, 2.507], [3.738, 3.381, 10.306], [2.76, 6.184, 7.83], [7.008, 1.64, 7.579], [8.264, 5.958, 9.246], [10.226, 2.538, 0.649], [6.261, 7.883, 10.286], [3.182, 7.869, 5.44], [9.693, 7.762, 7.629], [8.389, 5.743, 6.185], [2.408, 10.369, 3.32], [3.179, 5.418, 1.679], [4.244, 5.327, 3.872]]}}, "structure_relaxed_by_dft": {"cubic_cell_side_angstrom": 10.616, "positions_angstrom": {"Al": [[0.374, 9.988, 8.796], [7.622, 1.928, 2.249]], "Hf": [[9.708, 8.551, 0.218], [0.834, 9.672, 5.648], [2.852, 8.206, 10.551], [4.59, 0.92, 2.176], [4.359, 3.671, 6.938], [9.748, 4.548, 3.162], [8.282, 8.07, 3.832], [6.816, 3.508, 4.734], [4.572, 8.228, 2.596], [7.522, 9.745, 8.572], [0.71, 7.67, 2.947], [1.712, 2.102, 4.709], [0.427, 5.318, 10.264], [2.082, 0.504, 0.145], [0.842, 5.015, 5.961], [4.142, 9.443, 7.821], [1.576, 2.57, 7.876], [6.148, 0.273, 5.067], [6.739, 2.228, 10.238], [5.943, 6.835, 7.128], [6.931, 5.749, 1.769]], "N": [[1.014, 9.233, 10.386], [10.575, 3.995, 1.336], [6.312, 1.192, 1.209], [3.077, 9.982, 1.736], [2.762, 4.723, 0.242], [5.138, 4.545, 4.98], [2.452, 3.432, 6.139], [2.269, 6.527, 6.136], [0.333, 1.071, 1.151], [5.813, 8.301, 8.607], [3.318, 1.138, 3.834], [7.042, 6.309, 10.419], [0.816, 0.224, 3.705], [8.596, 4.448, 5.08], [6.152, 2.545, 6.421], [7.538, 5.558, 7.638], [2.363, 8.718, 4.062], [6.296, 0.824, 8.849], [0.124, 8.945, 7.373], [4.855, 7.933, 0.617], [9.728, 9.153, 2.22], [9.131, 4.583, 9.636], [1.424, 5.126, 8.287], [9.54, 7.066, 9.207], [4.399, 5.568, 7.67], [3.425, 2.869, 8.691]], "O": [[2.615, 9.158, 6.469], [3.44, 2.045, 0.699], [0.435, 5.971, 3.892], [7.525, 9.634, 4.525], [4.832, 5.438, 2.24], [5.357, 3.663, 10.453], [8.999, 1.21, 3.031], [7.663, 0.361, 6.7], [2.689, 7.005, 1.833], [2.838, 4.694, 3.193], [7.557, 3.843, 2.577], [1.468, 0.734, 8.811], [6.511, 7.481, 2.752], [2.919, 7.523, 8.696], [3.527, 9.927, 9.675], [8.157, 8.311, 7.297], [7.492, 8.882, 10.505], [1.097, 1.043, 6.293], [8.572, 2.278, 0.607], [4.666, 8.052, 6.139], [7.422, 6.838, 5.344], [4.86, 0.076, 6.528], [4.047, 6.891, 4.151], [8.718, 6.289, 2.573], [0.288, 6.902, 0.966], [0.41, 3.538, 4.376], [10.22, 8.33, 4.608], [0.032, 2.668, 9.564], [6.394, 1.787, 3.702], [9.332, 10.144, 9.414], [5.235, 9.93, 3.385], [10.332, 3.474, 7.186], [8.145, 2.48, 8.35], [9.837, 6.396, 6.548]], "Si": [[9.472, 3.385, 8.556], [10.198, 0.232, 2.506], [3.74, 3.398, 10.272], [2.745, 6.124, 7.791], [6.989, 1.608, 7.503], [8.214, 5.904, 9.194], [10.204, 2.51, 0.63], [6.203, 7.848, 10.253], [3.147, 7.828, 5.427], [9.655, 7.722, 7.614], [8.35, 5.707, 6.136], [2.428, 10.335, 3.33], [3.148, 5.39, 1.693], [4.222, 5.295, 3.88]]}}, "run_times": ["melt and quench on the learned potential PET-MAD-S 1.6 (with VASP's single points, to correct its pressure), 6 runs (97 to 102 atoms): 8,174 to 8,925 s each on 4 vCPUs (AMD EPYC).", "r²SCAN+rVV10 relaxation in VASP, 6 runs (97 to 102 atoms): 287 to 894 s each on 16 vCPUs (AMD EPYC).", "r²SCAN response to a field in VASP, 4 runs (97 to 102 atoms): 1,320 to 1,897 s each on 16 vCPUs (AMD EPYC).", "r²SCAN+rVV10 force constants in VASP, 4 runs (97 to 102 atoms): 493 to 638 s each on 16 vCPUs (AMD EPYC, Intel Xeon).", "r²SCAN+rVV10 elastic constants in VASP, 6 runs (97 to 102 atoms): 904 to 1,800 s each on 16 vCPUs (AMD EPYC).", "HSE06 levels in VASP, 4 runs (97 to 102 atoms): 133 to 344 s each on 16 vCPUs (AMD EPYC, Intel Xeon).", "r²SCAN optical spectrum in VASP, 4 runs (97 to 102 atoms): 573 to 689 s each on 16 vCPUs (AMD EPYC)."]}